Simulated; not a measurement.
{"formula": "Rb2KMg2H7", "space_group": "I4/mmm", "property": "refractive index and optical absorption", "method": {"name": "r²SCAN by independent particles, moved to HSE06's gap, without excitons, local fields, phonons or spin–orbit coupling", "program": "dft", "known_error": "In our tests on 54 crystals with direct gaps over 1.2 eV, it missed the refractive index measured below the gap by 3% on average, while Abbe numbers were about a quarter too high, and absorption near the edge was often only half the measured."}, "notes": ["Coordinates of k are in the reciprocal axes of the conventional cell.", "The remaining notes are on the crystal's structure and ground state.", "The gap in r²SCAN is typically 20 to 30% too narrow, by our tests."], "structure": {"cell": {"a": 4.082, "c": 22.132}, "sites": [["Rb", "4e", 0, 0, 0.1823], ["K", "2a", 0, 0, 0], ["Mg", "4e", 0, 0, 0.4105], ["H", "2b", 0, 0, 0.5], ["H", "4e", 0, 0, 0.3207], ["H", "8g", 0, 0.5, 0.089]], "relaxed_in": "r²SCAN", "starting_structure": "a calculated one from the Alexandria database"}, "values": {"refractive_index_at_long_wavelengths": 1.75, "electronic_permittivity": 3.05, "refractive_index_at_589_nm": 1.79, "birefringence_at_long_wavelengths": 0.005, "birefringence_at_589_nm": 0.005, "abbe_number": 23, "onset_of_direct_absorption_at_1_per_μm_eV": 4.64, "onset_above_band_gap_eV": 0.23, "onset_of_direct_absorption_at_10_per_μm_eV": 5.03, "direct_absorption_at_589_nm_per_μm": 0, "efficiency_of_an_ideal_solar_cell_0.5_μm_thick_by_direct_absorption_percent": 0.0}, "ground_state": {"method": "r²SCAN", "program": "dft", "energy_above_hull_meV_per_atom": 2, "magnetic_order": "none"}, "notes_on_the_results": {"notes": ["Every transition is moved up by 0.51 eV, which makes the least direct gap 4.63 eV, as in HSE06. The band gap in HSE06 is 4.41 eV, and without phonons nothing is absorbed between the two.", "The transition across r²SCAN's least direct gap, at the zone-boundary point k = (0.5, 0, 0.5), is weak: its Kane energy 2|p|²/m is 0.76 eV, as a mean over polarisations (0.32 across c and 1.6 along c). The first transition at that point whose mean Kane energy is 1 eV or more lies 0.82 eV higher.", "The polarisations' onsets lie close together: their spread, from where one reaches 1 per μm to where all do, is 0.03 eV.", "Up to 12 eV, the mean ε₂, smoothed by 0.1 eV, has peaks of 3.1 at 5.6 eV and 5.7 at 7.1 eV.", "The onsets share the error of HSE06's gap. In our tests on crystals other than halides to which it gave 4 to 6 eV, HSE06 missed 14 measured band gaps by 0.4 eV on average, nearly always too narrow, and 28 edges of absorption by as much, either way."]}, "run_times": {"this_property": ["HSE06 single point with band energies (12 atoms, 25 k-points, bands at 7 k-points): 5 s on 16 vCPUs (AMD EPYC).", "r²SCAN single point with independent-particle optics (12 atoms, 100 k-points, 50-point k-mesh for the optics, 66 bands, k·p interpolation between the k-points): 23 s on 4 vCPUs (AMD EPYC).", "r²SCAN single point with independent-particle optics (12 atoms, 100 k-points, 1 k-point for the optics, 23 empty bands): 7 s on 4 vCPUs (AMD EPYC).", "Together these used 3.3 vCPU-minutes."]}}